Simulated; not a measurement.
{"formula": "BaB12H12", "space_group": "P31c", "property": "electronic permittivity and Born charges", "method": {"name": "HSE06 perturbation theory, with the ions held, on the structure from r²SCAN", "program": "dft", "known_error": "In our tests of HSE06 on 19 crystals without moments, the electronic permittivity was typically 2% from the measured one, and at worst 35% too low."}, "notes": ["The indices and the reflectance, at normal incidence, hold well below the gap and above the vibrations, and the polarisability is by Clausius and Mossotti's relation. A single permittivity is a mean over directions, and the single index and the reflectance follow from the mean electronic permittivity. The principal indices are listed lowest first, and the birefringence is their spread.", "Tensors have x along a and y in the plane of a and b, and a Born tensor is that of the atom at its site's listed position, with a row for each direction of the field. An element's sites are numbered in the structure's order.", "The structure's stability wasn't tested in HSE06.", "The remaining notes are on the crystal's structure and ground state.", "The gap in r²SCAN is typically 20 to 30% too narrow, by our tests."], "structure": {"cell": {"a": 7.292, "c": 11.776}, "sites": [["Ba", "2b", "1/3", "2/3", -0.0003], ["B", "6c", 0.0848, 0.4711, 0.3477], ["B", "6c", 0.1365, 0.7194, 0.4023], ["B", "6c", 0.1797, 0.5448, 0.4887], ["B", "6c", 0.2121, 0.6998, 0.2613], ["H", "6c", 0.0016, 0.7596, 0.9223], ["H", "6c", 0.0739, 0.4586, 0.5706], ["H", "6c", 0.0902, 0.4223, 0.8249], ["H", "6c", 0.1243, 0.7243, 0.1816]], "relaxed_in": "r²SCAN", "starting_structure": "a calculated one from the Materials Project"}, "values": {"electronic_permittivity": 2.78, "refractive_index": 1.67, "principal_refractive_indices": [1.665, 1.665, 1.671], "birefringence": 0.007, "reflectance_below_the_gap": 0.063, "electronic_polarisability_Å3_per_formula_unit": 24.1, "electronic_permittivity_tensor": [[2.77, 0, 0], [0, 2.77, 0], [0, 0, 2.79]], "born_charges_e": [{"site": "Ba", "mean": 2.72, "tensor": [[2.69, 0, 0], [0, 2.69, 0], [0, 0, 2.77]]}, {"site": "B1", "mean": 0.04, "tensor": [[0.14, 0.29, 0.19], [0.19, 0.13, 0.11], [0.03, -0.05, -0.15]]}, {"site": "B2", "mean": 0.03, "tensor": [[0.29, -0.15, -0.08], [0.03, -0.15, 0.02], [-0.09, 0.06, -0.04]]}, {"site": "B3", "mean": 0.04, "tensor": [[-0.06, 0.11, -0.29], [0.04, 0.03, -0.18], [-0.1, -0.14, 0.15]]}, {"site": "B4", "mean": 0.03, "tensor": [[-0.02, -0.01, 0.13], [0, -0.07, 0], [0.36, -0.08, 0.19]]}, {"site": "H1", "mean": -0.24, "tensor": [[-0.22, -0.21, -0.09], [-0.12, -0.37, -0.09], [-0.06, -0.11, -0.13]]}, {"site": "H2", "mean": -0.26, "tensor": [[-0.29, -0.18, 0.21], [-0.13, -0.21, 0.16], [0.12, 0.14, -0.29]]}, {"site": "H3", "mean": -0.27, "tensor": [[-0.54, -0.17, 0.04], [-0.2, -0.17, 0], [-0.06, -0.04, -0.11]]}, {"site": "H4", "mean": -0.27, "tensor": [[-0.17, 0.03, -0.09], [0.02, -0.09, 0.01], [-0.21, 0.06, -0.55]]}]}, "ground_state": {"method": "r²SCAN", "program": "dft", "energy_above_hull_meV_per_atom": 0, "magnetic_order": "none"}, "run_times": {"this_property": ["HSE06 single point (50 atoms, 2×2×2 k-mesh): 22 s on 16 vCPUs (AMD EPYC).", "HSE06 DFPT permittivity and Born charges with their ground state (50 atoms, 2×2×2 k-mesh, further k-points of its own for the field's response): 34 s on 32 vCPUs (Intel Xeon).", "Together these used 24 vCPU-minutes."]}}